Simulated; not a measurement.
{"formula": "CaPdH3", "space_group": "Pm-3m", "property": "orbital make-up of the electronic states", "method": {"name": "r²SCAN, with Löwdin's projections of the states", "program": "our DFT code", "known_error": "In our tests on 61 crystals, our DFT code and VASP agreed within 0.05 eV on a centre and 1 point on a share nine times in ten, but another choice of orbitals often changes a share by 10 to 60% of itself, and typically moves a centre by 0.1 eV, or by 0.3 for an early metal's d and 0.7 for a metal's p."}, "notes": ["Our DFT code projects the states on free atoms' orbitals, made orthogonal by Löwdin's method, and our own script averages over energy, so counts and shares are approximate.", "A shell's centre is the mean energy of the middle 80% of its filled states, over all its element's atoms, and its marks are the means around their 10% and 90% points. Its count includes its share of the bonds, so a formally empty shell has one too.", "Energies are from the Fermi level, and states are counted down to −12 eV. A shell may have gaps between its marks, so its centre is a mean and needn't be a level. Weight in a distant band can pull a mark far out, and the centre too.", "Densities of states are of both spins, and are converged to about 5%, except beside narrow peaks and in dips. Those at the Fermi level are averaged over about 0.1 eV, so beside a steep edge they take in its tail.", "The rest of the states lies in shells that aren't named, such as most elements' outer s, or in no orbital, as between the atoms. Most metals' empty p shells aren't projected on, so their neighbours' counts and shares take in part of that weight.", "The empty d shell of Ca is projected on for the shares, and not for the counts.", "The d shell of Ca is wide enough to take in part of the neighbours' states, so its weight at the Fermi level can be too high."], "values": {"filled_shells": {"Pd 4d": {"electrons_per_atom": 9.4, "centre_eV": -4.23, "lower_mark_eV": -7.0, "upper_mark_eV": -2.4}, "H 1s": {"electrons_per_atom": 1.4, "centre_eV": -6.17, "lower_mark_eV": -8.3, "upper_mark_eV": -1.7}}, "states_at_the_fermi_level_per_eV_per_atom": 0.12, "mean_states_per_eV_per_atom_in_ranges_from_the_fermi_level": {"−1.5 to 0 eV": 0.14, "−0.3 to 0 eV": 0.13, "0 to 0.3 eV": 0.12, "0 to 1.5 eV": 0.13}, "shares_at_the_fermi_level_percent": {"Pd 4d": 32, "Ca 3d": 32, "H 1s": 25, "the rest": 11}, "states_at_the_fermi_level_per_eV_per_atom_of_its_element": {"Ca 3d": 0.2, "Pd 4d": 0.2, "H 1s": 0.052}}, "structure": {"cell": {"a": 3.7}, "sites": [["Ca", "1a", 0, 0, 0], ["Pd", "1b", 0.5, 0.5, 0.5], ["H", "3c", 0, 0.5, 0.5]], "relaxed_in": "r²SCAN", "starting_structure": "a calculated one from the Materials Project"}, "ground_state": {"method": "r²SCAN", "program": "our DFT code", "energy_above_hull_meV_per_atom": 0, "magnetic_order": "none"}, "notes_on_the_results": {"notes": ["Within 1.5 eV of the Fermi level the density of states, per eV and atom and averaged over about 0.1 eV, is highest (0.19) at +1.40 eV. Within 1.5 eV of the Fermi level it is lowest (0.12) at +0.65 eV."]}, "run_times": {"this_property": ["Our DFT code, r²SCAN single point with density of states, 2 runs (5 atoms, 10×10×10 k-mesh, 18×18×18 k-mesh for the density of states): 4 to 5 s each on 4 vCPUs.", "Of these, the runs added for the analysis of the shells (methods run: r²SCAN) used 16 vCPU-seconds.", "Of these, the runs added for the analysis of the Fermi level (methods run: r²SCAN) used 20 vCPU-seconds.", "A calculation may also rest on runs that weren't added for it."]}}